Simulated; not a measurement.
{"property": "XPS core-level shifts at a defect", "host": "α-Al₂O₃", "formula": "Al2O3", "space_group": "R-3c", "defect": "Se on a site of O", "symbol": "Se_O(0)", "charge": 0, "series": ["Core-level shifts of the host's atoms around a guest on a site of O in α-Al₂O₃"], "method": "Every value is calculated by DFT, and not measured, in the plane-wave PAW program VASP 6.6.1. The cell has 190 sites, on a lattice from r²SCAN in our DFT code, with one mean-value k-point, a cutoff of 410 eV and the PAW files Al_GW, O and Se_GW. The start is the lowest state of this charge in an earlier search of many sites, shapes and spins, in r²SCAN and HSE06. Its relaxation is in the meta-GGA r²SCAN, as a closed shell. That state's bonds, charges and core levels are used to choose at most three atoms, within 5.5 Å of the defect. On that structure, r²SCAN, the screened hybrid HSE06 and the GGA PBEsol give each one's binding energy as the difference of two total energies (ΔSCF), without and with a whole core hole. Its electron leaves the cell, the valence electrons relax, and the atoms and the other core electrons are held. The hole has no spin, and there is no spin–orbit coupling. Such an energy holds a constant of the PAW file, so only its shift is given, from a reference in the same supercell. Our own code aligns each cell with the perfect one by its far atoms' core levels, and takes out the potential of a charged defect's images, as Kumagai and Oba's point charges (Phys. Rev. B 89, 195205) in the crystal's calculated static permittivity. Bader charges are from critic2, with the smooth valence density summed in the whole density's basins, so they can differ from all-electron ones. The warm-ups start from neutral atoms' density, which in a charged cell draws a harmless warning from VASP's mixer (BRMIX).", "definitions": "A positive shift is to a higher binding energy. It's that between two peaks of one sample, with one Fermi level, in the limit of few defects. A defect that moves the Fermi level also moves all the peaks together, which isn't counted. A charged defect's own potential is counted, with no screening by free carriers or by a nearby defect of the other sign. The initial-state part is from the Kohn–Sham core level in the ground state, and the screening part is the rest, which is negative where the electrons screen the hole better than at the reference. The final state is the one that an SCF with a closed shell reached, and there are no satellites, widths or intensities. Few atoms lie beside a dilute defect, so a shift doesn't show that its peak could be seen. A small v is a vacancy.", "lab_check": "This method missed its lab check, whose mark was a mean miss of 25%. On 36 shifts of a host's atom with one or two known bonds changed, r²SCAN's mean miss was 0.63 eV, or 56% of the measured shifts' mean size (59% in HSE06 and 52% in PBEsol). Of the 34 that were measured at 0.3 eV or more, it gave 33 the right sign and 1 almost no shift, but it gave the smaller shift of Si–H in silicon the wrong sign. All are lines of O, C, Si, Ge or As, so no metal's line was checked, and none was measured at a lone defect in a bulk crystal. They are of the same bond at a surface, at an interface or in a film, where its strain, screening and charge differ. Our shift was too large in 13 of the 14 where our defect was charged (mostly O–H), and too small in 15 of the 22 where it was neutral. On 6 shifts between two forms of a guest, mostly in heavily doped or implanted samples, r²SCAN's mean miss was 2.55 eV (89%), with every sign right. Most of that miss is from two shifts in SiO₂ between forms of opposite charge, which it made about 2.5 times too large.", "known_error": "In our tests in r²SCAN, a cell about twice as large moved 35 shifts at 16 charged defects by a mean 0.02 eV (1.5% of their mean size) and at most 0.08, and 12 shifts at 6 neutral ones by a mean 0.04 eV (6%) and at most 0.15, at a deep defect in silicon. A cutoff of 600 eV with harder PAW files for the light elements moved 20 shifts by a mean 0.01 eV (0.7%). Like atoms' core levels in the perfect cells differ by up to 0.04 eV, and mostly by under 0.01, so a shift of under 0.1 eV means little. Searching 47 defects again, with three times the random moves, found a state that was over 0.1 eV lower at 5 of their 154 stable charges (3%), all in oxides.", "notes": ["Se's own line isn't given, as this defect is the reference for Se's other forms in this crystal.", "In our tests on a few gas molecules, the frozen core of this PAW file for Al put two Al 2p shifts a mean 0.15 eV (12%) off all-electron ΔSCF's in PySCF."], "lines": [{"line": "Al 2p", "atom": "Al3", "which": "the Al whose bonds the defect changes most, or one of several such, which is on or near a site of its own, 2.2 Å from the nearest part of the defect", "neighbours_in_r²SCAN": "5 O at 1.77 to 2.12 Å and 1 Se at 2.15 Å", "Bader_charge_in_r²SCAN_e": 2.46, "against": "the line of Al in the perfect crystal", "shift_eV": {"r²SCAN": -0.53, "HSE06": -0.53, "PBEsol": -0.5}, "agreement_between_methods": "The three methods agree on the sign. They span 0.03 eV, or 6% of their mean size.", "parts_in_r²SCAN_eV": {"initial_state": -0.26, "screening": -0.27}, "alignment_and_images_included_in_r²SCAN_eV": 0.09, "reference_sites_in_r²SCAN": [{"neighbours": "6 O at 1.86 to 1.97 Å", "Bader_charge_e": 2.51}]}, {"line": "O 1s", "atom": "O18", "which": "of the O at and around the defect, the one with the largest initial-state shift, which is on or near a site of its own, 3.9 Å from the nearest part of the defect", "neighbours_in_r²SCAN": "4 Al at 1.77 to 2.06 Å", "Bader_charge_in_r²SCAN_e": -1.67, "against": "the line of O in the perfect crystal", "shift_eV": {"r²SCAN": 0.4, "HSE06": 0.4, "PBEsol": 0.38}, "agreement_between_methods": "The three methods agree on the sign. They span 0.02 eV, or 5% of their mean size.", "parts_in_r²SCAN_eV": {"initial_state": 0.33, "screening": 0.07}, "alignment_and_images_included_in_r²SCAN_eV": 0.09, "reference_sites_in_r²SCAN": [{"neighbours": "4 Al at 1.86 to 1.97 Å", "Bader_charge_e": -1.67}]}, {"line": "O 1s", "atom": "O7", "which": "of the O at and around the defect, the one with the largest negative initial-state shift, which is on or near a site of its own, 2.7 Å from the nearest part of the defect", "neighbours_in_r²SCAN": "4 Al at 1.82 to 2.13 Å", "Bader_charge_in_r²SCAN_e": -1.67, "against": "the line of O in the perfect crystal", "shift_eV": {"r²SCAN": -0.46, "HSE06": -0.45, "PBEsol": -0.44}, "agreement_between_methods": "The three methods agree on the sign. They span 0.02 eV, or 4% of their mean size.", "parts_in_r²SCAN_eV": {"initial_state": -0.27, "screening": -0.19}, "alignment_and_images_included_in_r²SCAN_eV": 0.09, "reference_sites_in_r²SCAN": [{"neighbours": "4 Al at 1.86 to 1.97 Å", "Bader_charge_e": -1.67}]}], "structure_in_r²SCAN": {"shape": "One Se lies on a 4-fold site of O, with 4 Al at 2.15 to 2.24 Å and 6 O at 2.74 to 2.78 Å.", "largest_force_eV_per_Å": 0.01, "triplet_above_the_closed_shell_at_this_structure_and_k_point_eV": 6.36, "nearest_and_most_shifted_atoms": {"columns": "atom, x, y and z (Å from the defect's middle), Bader charge (e), and initial-state shift (eV; Al 2p and O 1s) from its own site in the perfect crystal, or for one of the defect's own atoms from its reference", "rows": ["Se1 0.000 0.000 0.000 -1.50 –", "Al2 -0.943 1.671 0.976 +2.47 -0.26", "Al3 1.920 0.017 -0.974 +2.46 -0.26", "Al4 -0.797 -1.506 -1.460 +2.48 -0.10", "Al5 -0.908 -1.443 1.460 +2.48 -0.10", "O6 -0.091 -2.735 -0.023 -1.67 -0.27", "O7 -2.329 -1.442 0.025 -1.67 -0.27", "O8 0.947 1.273 -2.255 -1.67 -0.06", "O9 0.632 1.454 2.257 -1.67 -0.06", "O10 0.900 -1.318 -2.271 -1.67 -0.22", "O11 -1.593 0.120 2.272 -1.67 -0.22", "O12 -1.754 -0.058 -2.220 -1.68 -0.01", "O13 0.826 -1.549 2.222 -1.68 -0.01", "O14 0.128 2.849 0.047 -1.68 +0.01", "O15 2.410 1.531 -0.044 -1.68 +0.01", "O16 2.579 -1.432 -0.040 -1.68 +0.04", "O17 -1.633 2.701 2.239 -1.67 +0.32", "O18 3.159 -0.063 -2.238 -1.67 +0.33"]}, "primitive_cell_Å": ["-4.7596 0.0000 0.0000", "2.3798 -4.1219 0.0000", "-2.3798 1.3740 4.3321"], "supercell_matrix": [[-2, -3, -1], [0, 2, -1], [3, 0, -1]], "nearest_image_Å": 12.7}, "run_times": ["r²SCAN relaxation in VASP, with core levels and a triplet's single point (190 atoms): 633 s on 16 vCPUs (AMD EPYC).", "r²SCAN relaxation of the perfect cell in VASP, with core levels and Bader charges (190 atoms): 284 s on 16 vCPUs (AMD EPYC).", "r²SCAN single point in VASP, and its Bader charges in critic2, 2 runs (190 atoms): 212 to 226 s each on 16 vCPUs (AMD EPYC).", "r²SCAN single points without a core hole and with each, in VASP, from a semilocal warm-up, 3 runs (190 atoms): 305 to 925 s each on 16 vCPUs (AMD EPYC).", "HSE06 single point without a core hole, in VASP, from a semilocal warm-up, 2 runs (190 atoms): 979 to 1,198 s each on 16 vCPUs (AMD EPYC).", "HSE06 single point with a core hole, in VASP, from a semilocal warm-up, 5 runs (190 atoms): 1,026 to 1,296 s each on 16 vCPUs (AMD EPYC, Intel Xeon).", "PBEsol single points without a core hole and with each, in VASP, from a semilocal warm-up, 3 runs (190 atoms): 177 to 348 s each on 16 vCPUs (AMD EPYC, Intel Xeon).", "PBEsol single point without a core hole, in VASP, from a semilocal warm-up (190 atoms): 63 s on 16 vCPUs (Intel Xeon)."]}